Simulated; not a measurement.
{"material": "monolayer BiOCl on PtTe₂", "family": "contacts to monolayer semiconductors", "design": {"channel": "BiOCl", "contact": "PtTe2", "face": null}, "system": "monolayer BiOCl on PtTe₂", "channel": "BiOCl", "contact": "PtTe₂", "contact_structure": "1T", "contact_face": "(0001)", "method": "One unstrained sheet on a slab of the contact, relaxed in r²SCAN+rVV10 by our DFT code, with 0.1 eV of Gaussian smearing, from a structure that the learned potential PET-MAD had chosen and relaxed. The Fermi level and the electrostatic potential are from r²SCAN+rVV10 single points in our DFT code. The work of separation is from r²SCAN+rVV10 single points on the whole and its two parts, in our DFT code. The free sheet's HSE06 band edges, from our DFT code, with spin–orbit shifts from HSE06 runs with and without the coupling in our DFT code, are placed by the electrostatic potential at the sheet's innermost atoms. The values are the cells' weighted mean. The check against measurements used spin–orbit shifts from r²SCAN+rVV10 in VASP, and wasn't repeated with the shifts that are used here.", "check_against_measurements": {"summary": "Against published spectra of 18 monolayers on clean conductors (such as those of Bruix et al.), hole barriers were 0.20 eV off (root mean square, and 0.64 at worst), and the change from one channel to another 0.13 eV off, while three monolayer transistors' electron barriers (Xing et al. and Liu et al.) were 0.16 to 0.63 eV under the calculated ones. The change from one contact to another is much less sure: in those spectra it was 0.23 eV off, no better than predicting no change (0.20), and in devices, mostly of thicker flakes that were calculated as one sheet, it was 0.34 eV off against 0.42, a gain that rests on one laboratory's series, with only 5 of 14 large calculated changes measured at half their size or more. One more measured contact gave no result, as its relaxation didn't settle. A later comparison, with one spectrum each of MoSSe, WSSe, PtTe₂, phosphorene, arsenene and PbI₂ (such as that of Sakano et al.), was worse: their hole barriers were 0.38 eV off (0.73 for phosphorene), and a change of channel 0.41 eV, against 0.73 for predicting none. Beyond those, only the dichalcogenides of Mo and W, PtSe₂, InSe and GaSe were compared. The other properties, the metallic compounds and most of the other contacts weren't.", "properties": {"electron barrier": {"bar": "missed, with an error of 0.23 eV in a change of contact in spectra, against 0.20 for predicting no change, though it met the bar in devices and, over all the spectra, for a change of channel", "least_change_taken_as_resolved": "0.45 eV"}, "hole barrier": {"bar": "missed, with an error of 0.23 eV in a change of contact in spectra, against 0.20 for predicting no change, though it met the bar in devices and, over all the spectra, for a change of channel", "least_change_taken_as_resolved": "0.45 eV"}}, "failed": {"a barrier's change between two contacts, against spectra": "an error in a change of 0.23 eV, against a bar of 0.40 and 0.20 for predicting no change, though it beat that against devices"}}, "limits": "This is an ideal, clean and static contact to an undoped sheet, unlike a metal that is evaporated straight onto one. The free sheet's edges are moved rigidly, which leaves out the contact's screening of the gap and the mixing of their states. Barriers read from transistors can be far lower. Only pure Fe, Co and Ni have spin, and no charge density wave is looked for, though a contact's free top layer can relax into one. The sheet can shift one thin slab's work function by up to about 0.3 eV.", "caution": "Some of these results are doubtful; see the notes after them.", "definitions": "The electron barrier is the sheet's conduction edge less the Fermi level, and the hole barrier the Fermi level less its valence edge. The spacing is between the two facing planes of atoms. The work of separation parts the two without letting either relax.", "free_sheet": {"structure": "matlockite type", "lattice_A": [3.851, 3.851], "ionisation_energy_eV": 8.152, "electron_affinity_eV": 4.731}, "values": {"electron_barrier_eV": -0.256, "hole_barrier_eV": 3.678, "work_function_of_slab_underside_eV": 4.393, "vacuum_level_change_on_adding_sheet_eV": 0.111, "rigid_work_of_separation_J_per_m2": 0.218, "spacing_between_outer_planes_A": 3.411}, "cells": [{"contact_thickness": "2 layers", "contact_strains": [0.0085, -0.0295], "area_A2": 207.67, "weight": 0.697, "values": {"electron_barrier_eV": -0.264, "hole_barrier_eV": 3.685, "work_function_of_slab_underside_eV": 4.375, "vacuum_level_change_on_adding_sheet_eV": 0.121, "rigid_work_of_separation_J_per_m2": 0.219, "spacing_between_outer_planes_A": 3.422}, "largest_force_eV_per_A": 0.018, "structure_from_learned_potential": {"cell_A": [[3.851, 11.554, 0.0], [-15.406, 7.703, 0.0], [0.0, 0.0, 31.06]], "symbols": ["Bi", "Cl", "Bi", "O", "O", "Cl", "Bi", "Cl", "Bi", "O", "O", "Cl", "Bi", "Cl", "Bi", "O", "O", "Cl", "Bi", "Cl", "Bi", "O", "O", "Cl", "Bi", "Cl", "Bi", "O", "O", "Cl", "Bi", "Cl", "Bi", "O", "O", "Cl", "Bi", "Cl", "Bi", "O", "O", "Cl", "Bi", "Cl", "Bi", "O", "O", "Cl", "Bi", "Cl", "Bi", "O", "O", "Cl", "Bi", "Cl", "Bi", "O", "O", "Cl", "Bi", "Cl", "Bi", "O", "O", "Cl", "Bi", "Cl", "Bi", "O", "O", "Cl", "Bi", "Cl", "Bi", "O", "O", "Cl", "Bi", "Cl", "Bi", "O", "O", "Cl", "Te", "Te", "Te", "Te", "Te", "Te", "Te", "Te", "Te", "Te", "Te", "Te", "Te", "Te", "Te", "Pt", "Pt", "Pt", "Pt", "Pt", "Pt", "Pt", "Pt", "Pt", "Pt", "Pt", "Pt", "Pt", "Pt", "Pt", "Te", "Te", "Te", "Te", "Te", "Te", "Te", "Te", "Te", "Te", "Te", "Te", "Te", "Te", "Te", "Te", "Te", "Te", "Te", "Te", "Te", "Te", "Te", "Te", "Te", "Te", "Te", "Te", "Te", "Te", "Pt", "Pt", "Pt", "Pt", "Pt", "Pt", "Pt", "Pt", "Pt", "Pt", "Pt", "Pt", "Pt", "Pt", "Pt", "Te", "Te", "Te", "Te", "Te", "Te", "Te", "Te", "Te", "Te", "Te", "Te", "Te", "Te", "Te"], "positions_A": [[-13.252, 17.13, 22.651], [-11.329, 19.06, 24.051], [-11.33, 19.059, 20.116], [-13.25, 19.05, 21.384], [-11.33, 17.131, 21.376], [-13.251, 17.138, 18.649], [-13.248, 20.978, 22.657], [-11.322, 22.921, 24.044], [-11.328, 22.906, 20.116], [-13.25, 22.904, 21.384], [-11.327, 20.99, 21.377], [-13.238, 20.941, 18.692], [-13.248, 24.83, 22.656], [-11.325, 26.752, 24.042], [-11.335, 26.759, 20.115], [-13.254, 26.756, 21.371], [-11.329, 24.835, 21.368], [-13.294, 24.77, 18.686], [-9.411, 13.289, 22.66], [-7.483, 15.206, 24.056], [-7.478, 15.212, 20.152], [-9.406, 15.214, 21.387], [-7.471, 13.284, 21.395], [-9.345, 13.346, 18.684], [-9.411, 17.142, 22.661], [-7.484, 19.078, 24.055], [-7.484, 19.065, 20.13], [-9.408, 19.069, 21.389], [-7.484, 17.148, 21.399], [-9.412, 17.189, 18.697], [-9.406, 20.992, 22.654], [-7.479, 22.925, 24.046], [-7.474, 22.913, 20.116], [-9.401, 22.916, 21.366], [-7.481, 21.004, 21.378], [-9.41, 20.99, 18.668], [-9.403, 24.838, 22.644], [-7.482, 26.755, 24.044], [-7.48, 26.765, 20.118], [-9.404, 26.76, 21.362], [-7.474, 24.843, 21.369], [-9.392, 24.838, 18.662], [-5.552, 13.279, 22.679], [-3.621, 15.205, 24.06], [-3.628, 15.206, 20.172], [-5.552, 15.211, 21.419], [-3.617, 13.268, 21.407], [-5.489, 13.313, 18.729], [-5.56, 17.146, 22.678], [-3.628, 19.074, 24.058], [-3.634, 19.061, 20.147], [-5.56, 19.074, 21.396], [-3.632, 17.144, 21.411], [-5.584, 17.161, 18.751], [-5.56, 20.995, 22.663], [-3.625, 22.912, 24.051], [-3.624, 22.912, 20.142], [-5.551, 22.919, 21.375], [-3.629, 20.994, 21.388], [-5.565, 21.016, 18.669], [-1.692, 9.422, 22.658], [0.234, 11.337, 24.052], [0.23, 11.349, 20.122], [-1.692, 11.34, 21.386], [0.229, 9.414, 21.372], [-1.704, 9.392, 18.644], [-1.69, 13.269, 22.673], [0.238, 15.207, 24.054], [0.225, 15.2, 20.14], [-1.695, 15.2, 21.415], [0.234, 13.267, 21.392], [-1.657, 13.247, 18.724], [-1.698, 17.133, 22.676], [0.231, 19.058, 24.048], [0.218, 19.054, 20.139], [-1.704, 19.062, 21.391], [0.223, 17.13, 21.392], [-1.749, 17.093, 18.741], [-1.7, 20.984, 22.668], [0.234, 22.893, 24.057], [0.228, 22.906, 20.138], [-1.695, 22.907, 21.389], [0.228, 20.976, 21.384], [-1.714, 20.976, 18.676], [-8.881, 5.232, 15.368], [-11.469, 8.306, 15.49], [0.078, -0.13, 15.545], [-2.532, 3.008, 15.478], [-5.044, 6.066, 15.375], [-7.619, 9.089, 15.416], [-10.207, 12.158, 15.45], [1.34, 3.726, 15.507], [-1.203, 6.851, 15.464], [-3.78, 9.908, 15.429], [-6.363, 12.957, 15.369], [-8.887, 15.988, 15.447], [2.656, 7.559, 15.502], [0.068, 10.692, 15.506], [-2.53, 13.782, 15.385], [-7.209, 6.823, 13.974], [-9.8, 9.88, 14.049], [-13.643, 9.136, 14.119], [-0.801, 4.548, 14.081], [-3.34, 7.629, 14.008], [-5.936, 10.664, 14.0], [-8.53, 13.735, 14.002], [-12.371, 12.987, 14.078], [0.508, 8.404, 14.091], [-2.071, 11.47, 14.045], [-4.666, 14.522, 13.946], [-11.075, 6.037, 14.04], [-11.066, 16.846, 14.109], [1.778, 12.25, 14.12], [-4.65, 3.773, 13.997], [-9.4, 7.611, 12.642], [-11.971, 10.694, 12.698], [-0.381, 2.251, 12.726], [-2.93, 5.336, 12.645], [-5.505, 8.396, 12.613], [-8.121, 11.439, 12.635], [-10.704, 14.57, 12.678], [0.893, 6.116, 12.699], [-1.624, 9.2, 12.666], [-4.23, 12.219, 12.616], [-6.855, 15.32, 12.612], [-13.246, 6.866, 12.708], [2.204, 9.978, 12.724], [-0.354, 13.022, 12.674], [-6.809, 4.54, 12.587], [-8.987, 5.392, 9.805], [-11.554, 8.473, 9.805], [0.0, 0.0, 9.805], [-2.568, 3.081, 9.805], [-5.135, 6.162, 9.805], [-7.703, 9.244, 9.805], [-10.271, 12.325, 9.805], [1.284, 3.852, 9.805], [-1.284, 6.933, 9.805], [-3.852, 10.014, 9.805], [-6.419, 13.095, 9.805], [-8.987, 16.176, 9.805], [2.568, 7.703, 9.805], [0.0, 10.784, 9.805], [-2.568, 13.865, 9.805], [-7.275, 6.933, 8.412], [-9.843, 10.014, 8.412], [-13.694, 9.244, 8.412], [-0.856, 4.622, 8.412], [-3.424, 7.703, 8.412], [-5.991, 10.784, 8.412], [-8.559, 13.865, 8.412], [-12.41, 13.095, 8.412], [0.428, 8.473, 8.412], [-2.14, 11.554, 8.412], [-4.707, 14.636, 8.412], [-11.126, 6.162, 8.412], [-11.126, 16.946, 8.412], [1.712, 12.325, 8.412], [-4.707, 3.852, 8.412], [-9.415, 7.703, 7.0], [-11.982, 10.784, 7.0], [-0.428, 2.311, 7.0], [-2.996, 5.392, 7.0], [-5.563, 8.473, 7.0], [-8.131, 11.554, 7.0], [-10.698, 14.636, 7.0], [0.856, 6.162, 7.0], [-1.712, 9.244, 7.0], [-4.279, 12.325, 7.0], [-6.847, 15.406, 7.0], [-13.266, 6.933, 7.0], [2.14, 10.014, 7.0], [-0.428, 13.095, 7.0], [-6.847, 4.622, 7.0]]}, "structure_after_dft": {"cell_A": [[3.851, 11.554, 0.0], [-15.406, 7.703, 0.0], [0.0, 0.0, 31.06]], "symbols": ["Bi", "Cl", "Bi", "O", "O", "Cl", "Bi", "Cl", "Bi", "O", "O", "Cl", "Bi", "Cl", "Bi", "O", "O", "Cl", "Bi", "Cl", "Bi", "O", "O", "Cl", "Bi", "Cl", "Bi", "O", "O", "Cl", "Bi", "Cl", "Bi", "O", "O", "Cl", "Bi", "Cl", "Bi", "O", "O", "Cl", "Bi", "Cl", "Bi", "O", "O", "Cl", "Bi", "Cl", "Bi", "O", "O", "Cl", "Bi", "Cl", "Bi", "O", "O", "Cl", "Bi", "Cl", "Bi", "O", "O", "Cl", "Bi", "Cl", "Bi", "O", "O", "Cl", "Bi", "Cl", "Bi", "O", "O", "Cl", "Bi", "Cl", "Bi", "O", "O", "Cl", "Te", "Te", "Te", "Te", "Te", "Te", "Te", "Te", "Te", "Te", "Te", "Te", "Te", "Te", "Te", "Pt", "Pt", "Pt", "Pt", "Pt", "Pt", "Pt", "Pt", "Pt", "Pt", "Pt", "Pt", "Pt", "Pt", "Pt", "Te", "Te", "Te", "Te", "Te", "Te", "Te", "Te", "Te", "Te", "Te", "Te", "Te", "Te", "Te", "Te", "Te", "Te", "Te", "Te", "Te", "Te", "Te", "Te", "Te", "Te", "Te", "Te", "Te", "Te", "Pt", "Pt", "Pt", "Pt", "Pt", "Pt", "Pt", "Pt", "Pt", "Pt", "Pt", "Pt", "Pt", "Pt", "Pt", "Te", "Te", "Te", "Te", "Te", "Te", "Te", "Te", "Te", "Te", "Te", "Te", "Te", "Te", "Te"], "positions_A": [[-13.253, 17.129, 22.634], [-11.332, 19.058, 24.028], [-11.33, 19.059, 20.099], [-13.256, 19.052, 21.373], [-11.33, 17.13, 21.369], [-13.259, 17.141, 18.701], [-13.253, 20.977, 22.641], [-11.326, 22.915, 24.023], [-11.33, 22.905, 20.101], [-13.255, 22.902, 21.375], [-11.33, 20.986, 21.37], [-13.251, 20.954, 18.725], [-13.252, 24.828, 22.639], [-11.327, 26.751, 24.022], [-11.332, 26.76, 20.101], [-13.258, 26.754, 21.367], [-11.331, 24.833, 21.362], [-13.283, 24.791, 18.726], [-9.408, 13.286, 22.642], [-7.486, 15.207, 24.036], [-7.476, 15.209, 20.13], [-9.404, 15.212, 21.377], [-7.473, 13.282, 21.384], [-9.365, 13.321, 18.725], [-9.408, 17.139, 22.643], [-7.486, 19.073, 24.035], [-7.48, 19.063, 20.116], [-9.406, 19.065, 21.378], [-7.481, 17.14, 21.389], [-9.408, 17.17, 18.736], [-9.408, 20.988, 22.638], [-7.482, 22.922, 24.024], [-7.476, 22.909, 20.102], [-9.403, 22.912, 21.36], [-7.48, 20.997, 21.373], [-9.407, 20.984, 18.706], [-9.405, 24.835, 22.629], [-7.484, 26.757, 24.023], [-7.478, 26.763, 20.103], [-9.405, 26.76, 21.357], [-7.475, 24.84, 21.363], [-9.397, 24.836, 18.702], [-5.553, 13.279, 22.659], [-3.626, 15.203, 24.044], [-3.627, 15.204, 20.143], [-5.552, 15.208, 21.403], [-3.622, 13.271, 21.396], [-5.513, 13.299, 18.761], [-5.557, 17.139, 22.66], [-3.63, 19.068, 24.04], [-3.63, 19.06, 20.132], [-5.556, 19.068, 21.391], [-3.631, 17.136, 21.4], [-5.571, 17.151, 18.776], [-5.558, 20.991, 22.649], [-3.63, 22.912, 24.035], [-3.624, 22.908, 20.121], [-5.551, 22.915, 21.37], [-3.629, 20.99, 21.384], [-5.558, 20.999, 18.713], [-1.696, 9.421, 22.644], [0.23, 11.338, 24.032], [0.225, 11.35, 20.108], [-1.7, 11.343, 21.383], [0.224, 9.416, 21.368], [-1.712, 9.409, 18.704], [-1.696, 13.27, 22.657], [0.233, 15.202, 24.035], [0.224, 15.2, 20.124], [-1.701, 15.199, 21.401], [0.227, 13.27, 21.384], [-1.679, 13.257, 18.757], [-1.7, 17.129, 22.658], [0.229, 19.053, 24.033], [0.22, 19.056, 20.121], [-1.704, 19.058, 21.388], [0.22, 17.128, 21.383], [-1.734, 17.102, 18.772], [-1.701, 20.982, 22.655], [0.228, 22.895, 24.039], [0.226, 22.905, 20.125], [-1.699, 22.906, 21.385], [0.223, 20.974, 21.38], [-1.712, 20.975, 18.719], [-8.892, 5.249, 15.245], [-11.468, 8.328, 15.334], [0.072, -0.124, 15.383], [-2.533, 2.993, 15.331], [-5.063, 6.059, 15.253], [-7.625, 9.108, 15.274], [-10.203, 12.175, 15.308], [1.337, 3.73, 15.358], [-1.219, 6.838, 15.321], [-3.79, 9.909, 15.29], [-6.361, 12.964, 15.252], [-8.889, 16.013, 15.307], [2.648, 7.57, 15.353], [0.057, 10.688, 15.355], [-2.53, 13.77, 15.266], [-7.216, 6.83, 13.841], [-9.795, 9.896, 13.894], [-13.644, 9.137, 13.957], [-0.806, 4.533, 13.932], [-3.358, 7.617, 13.876], [-5.937, 10.676, 13.858], [-8.518, 13.747, 13.871], [-12.367, 12.989, 13.933], [0.492, 8.388, 13.941], [-2.08, 11.463, 13.898], [-4.661, 14.528, 13.832], [-11.072, 6.049, 13.891], [-11.069, 16.843, 13.95], [1.769, 12.235, 13.958], [-4.656, 3.761, 13.869], [-9.39, 7.616, 12.516], [-11.965, 10.695, 12.57], [-0.384, 2.233, 12.593], [-2.938, 5.32, 12.533], [-5.509, 8.393, 12.498], [-8.108, 11.456, 12.514], [-10.686, 14.558, 12.559], [0.894, 6.094, 12.578], [-1.643, 9.177, 12.547], [-4.227, 12.231, 12.503], [-6.832, 15.32, 12.504], [-13.241, 6.856, 12.576], [2.192, 9.95, 12.594], [-0.365, 13.012, 12.551], [-6.803, 4.537, 12.486], [-8.987, 5.392, 9.91], [-11.554, 8.473, 9.91], [0.0, 0.0, 9.91], [-2.568, 3.081, 9.91], [-5.135, 6.162, 9.91], [-7.703, 9.244, 9.91], [-10.271, 12.325, 9.91], [1.284, 3.852, 9.91], [-1.284, 6.933, 9.91], [-3.852, 10.014, 9.91], [-6.419, 13.095, 9.91], [-8.987, 16.176, 9.91], [2.568, 7.703, 9.91], [0.0, 10.784, 9.91], [-2.568, 13.865, 9.91], [-7.275, 6.933, 8.548], [-9.843, 10.014, 8.548], [-13.694, 9.244, 8.548], [-0.856, 4.622, 8.548], [-3.424, 7.703, 8.548], [-5.991, 10.784, 8.548], [-8.559, 13.865, 8.548], [-12.41, 13.095, 8.548], [0.428, 8.473, 8.548], [-2.14, 11.554, 8.548], [-4.707, 14.636, 8.548], [-11.126, 6.162, 8.548], [-11.126, 16.946, 8.548], [1.712, 12.325, 8.548], [-4.707, 3.852, 8.548], [-9.415, 7.703, 7.138], [-11.982, 10.784, 7.138], [-0.428, 2.311, 7.138], [-2.996, 5.392, 7.138], [-5.563, 8.473, 7.138], [-8.131, 11.554, 7.138], [-10.698, 14.636, 7.138], [0.856, 6.162, 7.138], [-1.712, 9.244, 7.138], [-4.279, 12.325, 7.138], [-6.847, 15.406, 7.138], [-13.266, 6.933, 7.138], [2.14, 10.014, 7.138], [-0.428, 13.095, 7.138], [-6.847, 4.622, 7.138]]}}, {"contact_thickness": "2 layers", "contact_strains": [0.0439, 0.0045], "area_A2": 222.51, "weight": 0.303, "values": {"electron_barrier_eV": -0.239, "hole_barrier_eV": 3.66, "work_function_of_slab_underside_eV": 4.435, "vacuum_level_change_on_adding_sheet_eV": 0.088, "rigid_work_of_separation_J_per_m2": 0.216, "spacing_between_outer_planes_A": 3.387}, "largest_force_eV_per_A": 0.021, "structure_from_learned_potential": {"cell_A": [[3.851, 11.554, 0.0], [-19.257, 0.0, 0.0], [0.0, 0.0, 30.613]], "symbols": ["Bi", "Cl", "Bi", "O", "O", "Cl", "Bi", "Cl", "Bi", "O", "O", "Cl", "Bi", "Cl", "Bi", "O", "O", "Cl", "Bi", "Cl", "Bi", "O", "O", "Cl", "Bi", "Cl", "Bi", "O", "O", "Cl", "Bi", "Cl", "Bi", "O", "O", "Cl", "Bi", "Cl", "Bi", "O", "O", "Cl", "Bi", "Cl", "Bi", "O", "O", "Cl", "Bi", "Cl", "Bi", "O", "O", "Cl", "Bi", "Cl", "Bi", "O", "O", "Cl", "Bi", "Cl", "Bi", "O", "O", "Cl", "Bi", "Cl", "Bi", "O", "O", "Cl", "Bi", "Cl", "Bi", "O", "O", "Cl", "Bi", "Cl", "Bi", "O", "O", "Cl", "Bi", "Cl", "Bi", "O", "O", "Cl", "Te", "Te", "Te", "Te", "Te", "Te", "Te", "Te", "Te", "Te", "Te", "Te", "Te", "Te", "Te", "Pt", "Pt", "Pt", "Pt", "Pt", "Pt", "Pt", "Pt", "Pt", "Pt", "Pt", "Pt", "Pt", "Pt", "Pt", "Te", "Te", "Te", "Te", "Te", "Te", "Te", "Te", "Te", "Te", "Te", "Te", "Te", "Te", "Te", "Te", "Te", "Te", "Te", "Te", "Te", "Te", "Te", "Te", "Te", "Te", "Te", "Te", "Te", "Te", "Pt", "Pt", "Pt", "Pt", "Pt", "Pt", "Pt", "Pt", "Pt", "Pt", "Pt", "Pt", "Pt", "Pt", "Pt", "Te", "Te", "Te", "Te", "Te", "Te", "Te", "Te", "Te", "Te", "Te", "Te", "Te", "Te", "Te"], "positions_A": [[-12.319, 9.439, 22.218], [-10.396, 11.368, 23.609], [-10.393, 11.357, 19.69], [-12.318, 11.363, 20.942], [-10.389, 9.437, 20.955], [-12.297, 9.484, 18.268], [-12.319, 13.291, 22.205], [-10.388, 15.22, 23.598], [-10.39, 15.207, 19.665], [-12.312, 15.212, 20.919], [-10.392, 13.297, 20.932], [-12.342, 13.304, 18.227], [-12.315, 17.131, 22.196], [-10.391, 19.057, 23.593], [-10.384, 19.06, 19.681], [-12.311, 19.057, 20.915], [-10.383, 17.138, 20.919], [-12.294, 17.13, 18.181], [-8.465, 9.434, 22.232], [-6.537, 11.364, 23.609], [-6.544, 11.351, 19.7], [-8.468, 11.363, 20.954], [-6.539, 9.429, 20.962], [-8.472, 9.445, 18.316], [-8.468, 13.291, 22.212], [-6.537, 15.207, 23.603], [-6.534, 15.207, 19.68], [-8.461, 15.213, 20.921], [-6.541, 13.288, 20.935], [-8.504, 13.293, 18.218], [-8.465, 17.132, 22.209], [-6.54, 19.051, 23.607], [-6.532, 19.06, 19.706], [-8.46, 19.061, 20.939], [-6.53, 17.128, 20.938], [-8.411, 17.175, 18.203], [-4.608, 9.421, 22.226], [-2.68, 11.349, 23.599], [-2.692, 11.346, 19.689], [-4.614, 11.351, 20.944], [-2.687, 9.42, 20.939], [-4.649, 9.382, 18.289], [-4.611, 13.278, 22.214], [-2.68, 15.187, 23.605], [-2.682, 15.197, 19.68], [-4.608, 15.2, 20.93], [-2.686, 13.27, 20.93], [-4.642, 13.254, 18.216], [-4.607, 17.123, 22.222], [-2.679, 19.046, 23.613], [-2.684, 19.05, 19.71], [-4.608, 19.054, 20.964], [-2.677, 17.114, 20.948], [-4.551, 17.145, 18.255], [-0.755, 9.418, 22.204], [1.167, 11.341, 23.593], [1.162, 11.35, 19.665], [-0.761, 11.344, 20.922], [1.166, 9.422, 20.916], [-0.794, 9.376, 18.225], [-0.755, 13.27, 22.206], [1.174, 15.189, 23.602], [1.168, 15.196, 19.67], [-0.756, 15.19, 20.933], [1.167, 13.266, 20.924], [-0.769, 13.252, 18.207], [-0.75, 17.115, 22.218], [1.181, 19.05, 23.603], [1.164, 19.046, 19.686], [-0.754, 19.046, 20.958], [1.173, 17.117, 20.938], [-0.721, 17.097, 18.265], [3.09, 9.429, 22.199], [5.01, 11.353, 23.599], [5.015, 11.356, 19.673], [3.088, 11.352, 20.922], [5.02, 9.432, 20.93], [3.098, 9.445, 18.217], [3.092, 13.277, 22.201], [5.023, 15.21, 23.598], [5.015, 15.201, 19.659], [3.096, 15.198, 20.928], [5.016, 13.283, 20.928], [3.088, 13.282, 18.218], [3.099, 17.121, 22.202], [5.026, 19.057, 23.591], [5.019, 19.051, 19.665], [3.098, 19.047, 20.926], [5.022, 17.132, 20.918], [3.105, 17.084, 18.223], [0.158, -0.053, 15.076], [1.41, 3.801, 15.116], [-2.694, 3.067, 15.082], [-6.787, 2.294, 15.013], [-10.874, 1.48, 14.992], [-14.98, 0.684, 15.047], [2.699, 7.663, 15.071], [-1.422, 6.945, 15.054], [-5.537, 6.169, 14.996], [-9.64, 5.345, 14.992], [-13.74, 4.546, 15.065], [-0.103, 10.782, 15.034], [-4.209, 10.01, 14.948], [-8.315, 9.184, 14.936], [-12.43, 8.39, 15.004], [-0.397, 2.278, 13.77], [0.88, 6.124, 13.767], [-3.22, 5.383, 13.728], [-7.335, 4.609, 13.677], [-11.458, 3.809, 13.695], [-15.564, 3.026, 13.76], [2.187, 9.98, 13.735], [-1.911, 9.237, 13.679], [-6.029, 8.459, 13.623], [-10.159, 7.655, 13.644], [-14.277, 6.871, 13.728], [-4.489, 1.538, 13.708], [-8.597, 0.766, 13.645], [-8.865, 11.516, 13.665], [-12.974, 10.73, 13.723], [-2.193, 0.752, 12.428], [-0.928, 4.589, 12.451], [-5.025, 3.85, 12.399], [-9.159, 3.082, 12.365], [-13.292, 2.285, 12.4], [-17.382, 1.503, 12.444], [0.387, 8.435, 12.42], [-3.711, 7.682, 12.37], [-7.855, 6.908, 12.341], [-12.005, 6.114, 12.383], [-16.11, 5.334, 12.448], [-2.431, 11.56, 12.366], [-6.563, 10.787, 12.333], [-10.697, 9.989, 12.368], [-14.795, 9.197, 12.421], [0.0, 0.0, 9.656], [1.284, 3.852, 9.656], [-2.824, 3.081, 9.656], [-6.933, 2.311, 9.656], [-11.041, 1.541, 9.656], [-15.149, 0.77, 9.656], [2.568, 7.703, 9.656], [-1.541, 6.933, 9.656], [-5.649, 6.162, 9.656], [-9.757, 5.392, 9.656], [-13.865, 4.622, 9.656], [-0.257, 10.784, 9.656], [-4.365, 10.014, 9.656], [-8.473, 9.244, 9.656], [-12.582, 8.473, 9.656], [-0.514, 2.311, 8.334], [0.77, 6.162, 8.334], [-3.338, 5.392, 8.334], [-7.446, 4.622, 8.334], [-11.554, 3.852, 8.334], [-15.663, 3.081, 8.334], [2.054, 10.014, 8.334], [-2.054, 9.244, 8.334], [-6.162, 8.473, 8.334], [-10.271, 7.703, 8.334], [-14.379, 6.933, 8.334], [-4.622, 1.541, 8.334], [-8.73, 0.77, 8.334], [-8.987, 11.554, 8.334], [-13.095, 10.784, 8.334], [-2.311, 0.77, 7.0], [-1.027, 4.622, 7.0], [-5.135, 3.852, 7.0], [-9.244, 3.081, 7.0], [-13.352, 2.311, 7.0], [-17.46, 1.541, 7.0], [0.257, 8.473, 7.0], [-3.852, 7.703, 7.0], [-7.96, 6.933, 7.0], [-12.068, 6.162, 7.0], [-16.176, 5.392, 7.0], [-2.568, 11.554, 7.0], [-6.676, 10.784, 7.0], [-10.784, 10.014, 7.0], [-14.892, 9.244, 7.0]]}, "structure_after_dft": {"cell_A": [[3.851, 11.554, 0.0], [-19.257, 0.0, 0.0], [0.0, 0.0, 30.613]], "symbols": ["Bi", "Cl", "Bi", "O", "O", "Cl", "Bi", "Cl", "Bi", "O", "O", "Cl", "Bi", "Cl", "Bi", "O", "O", "Cl", "Bi", "Cl", "Bi", "O", "O", "Cl", "Bi", "Cl", "Bi", "O", "O", "Cl", "Bi", "Cl", "Bi", "O", "O", "Cl", "Bi", "Cl", "Bi", "O", "O", "Cl", "Bi", "Cl", "Bi", "O", "O", "Cl", "Bi", "Cl", "Bi", "O", "O", "Cl", "Bi", "Cl", "Bi", "O", "O", "Cl", "Bi", "Cl", "Bi", "O", "O", "Cl", "Bi", "Cl", "Bi", "O", "O", "Cl", "Bi", "Cl", "Bi", "O", "O", "Cl", "Bi", "Cl", "Bi", "O", "O", "Cl", "Bi", "Cl", "Bi", "O", "O", "Cl", "Te", "Te", "Te", "Te", "Te", "Te", "Te", "Te", "Te", "Te", "Te", "Te", "Te", "Te", "Te", "Pt", "Pt", "Pt", "Pt", "Pt", "Pt", "Pt", "Pt", "Pt", "Pt", "Pt", "Pt", "Pt", "Pt", "Pt", "Te", "Te", "Te", "Te", "Te", "Te", "Te", "Te", "Te", "Te", "Te", "Te", "Te", "Te", "Te", "Te", "Te", "Te", "Te", "Te", "Te", "Te", "Te", "Te", "Te", "Te", "Te", "Te", "Te", "Te", "Pt", "Pt", "Pt", "Pt", "Pt", "Pt", "Pt", "Pt", "Pt", "Pt", "Pt", "Pt", "Pt", "Pt", "Pt", "Te", "Te", "Te", "Te", "Te", "Te", "Te", "Te", "Te", "Te", "Te", "Te", "Te", "Te", "Te"], "positions_A": [[-12.32, 9.435, 22.2], [-10.4, 11.366, 23.593], [-10.389, 11.358, 19.682], [-12.318, 11.362, 20.936], [-10.388, 9.432, 20.952], [-12.292, 9.474, 18.311], [-12.32, 13.288, 22.192], [-10.394, 15.221, 23.582], [-10.388, 15.205, 19.656], [-12.312, 15.21, 20.917], [-10.391, 13.293, 20.936], [-12.329, 13.3, 18.274], [-12.317, 17.13, 22.182], [-10.396, 19.059, 23.574], [-10.385, 19.056, 19.659], [-12.312, 19.056, 20.908], [-10.385, 17.138, 20.917], [-12.298, 17.128, 18.246], [-8.466, 9.431, 22.222], [-6.537, 11.361, 23.599], [-6.54, 11.354, 19.694], [-8.465, 11.361, 20.957], [-6.539, 9.426, 20.962], [-8.465, 9.441, 18.358], [-8.468, 13.288, 22.207], [-6.541, 15.207, 23.593], [-6.534, 15.204, 19.673], [-8.461, 15.211, 20.927], [-6.541, 13.285, 20.942], [-8.49, 13.289, 18.285], [-8.467, 17.133, 22.198], [-6.546, 19.053, 23.593], [-6.532, 19.056, 19.689], [-8.461, 19.06, 20.932], [-6.532, 17.129, 20.939], [-8.421, 17.16, 18.265], [-4.609, 9.42, 22.216], [-2.678, 11.345, 23.587], [-2.69, 11.349, 19.675], [-4.614, 11.35, 20.947], [-2.69, 9.419, 20.938], [-4.646, 9.388, 18.339], [-4.611, 13.276, 22.21], [-2.681, 15.186, 23.594], [-2.684, 15.197, 19.677], [-4.611, 15.199, 20.938], [-2.689, 13.267, 20.935], [-4.639, 13.26, 18.277], [-4.61, 17.124, 22.215], [-2.682, 19.045, 23.602], [-2.684, 19.049, 19.7], [-4.61, 19.052, 20.962], [-2.681, 17.115, 20.952], [-4.567, 17.14, 18.308], [-0.756, 9.417, 22.191], [1.167, 11.34, 23.574], [1.163, 11.351, 19.651], [-0.764, 11.344, 20.92], [1.164, 9.421, 20.912], [-0.793, 9.386, 18.279], [-0.755, 13.268, 22.197], [1.173, 15.186, 23.584], [1.166, 15.196, 19.655], [-0.76, 15.19, 20.935], [1.164, 13.264, 20.92], [-0.774, 13.259, 18.26], [-0.752, 17.114, 22.21], [1.179, 19.046, 23.588], [1.164, 19.047, 19.676], [-0.758, 19.044, 20.957], [1.169, 17.116, 20.936], [-0.736, 17.102, 18.314], [3.09, 9.427, 22.181], [5.007, 11.353, 23.577], [5.017, 11.356, 19.654], [3.087, 11.352, 20.913], [5.018, 9.429, 20.92], [3.096, 9.441, 18.264], [3.093, 13.276, 22.184], [5.019, 15.208, 23.577], [5.017, 15.201, 19.642], [3.093, 15.197, 20.92], [5.016, 13.28, 20.921], [3.085, 13.283, 18.259], [3.097, 17.118, 22.188], [5.024, 19.055, 23.571], [5.017, 19.051, 19.651], [3.095, 19.046, 20.923], [5.02, 17.13, 20.914], [3.098, 17.093, 18.275], [0.155, -0.057, 14.941], [1.414, 3.799, 14.966], [-2.696, 3.056, 14.945], [-6.792, 2.281, 14.889], [-10.881, 1.476, 14.874], [-14.983, 0.688, 14.911], [2.696, 7.657, 14.932], [-1.427, 6.926, 14.918], [-5.54, 6.15, 14.875], [-9.638, 5.338, 14.871], [-13.735, 4.549, 14.923], [-0.111, 10.766, 14.909], [-4.218, 9.994, 14.847], [-8.324, 9.184, 14.832], [-12.438, 8.395, 14.883], [-0.391, 2.272, 13.621], [0.885, 6.12, 13.613], [-3.219, 5.367, 13.586], [-7.332, 4.591, 13.547], [-11.446, 3.802, 13.557], [-15.551, 3.026, 13.606], [2.182, 9.975, 13.596], [-1.922, 9.221, 13.555], [-6.037, 8.444, 13.514], [-10.158, 7.651, 13.529], [-14.27, 6.874, 13.584], [-4.492, 1.52, 13.576], [-8.6, 0.746, 13.528], [-8.864, 11.509, 13.538], [-12.973, 10.73, 13.584], [-2.189, 0.742, 12.298], [-0.918, 4.583, 12.31], [-5.019, 3.83, 12.271], [-9.144, 3.058, 12.245], [-13.267, 2.273, 12.269], [-17.364, 1.499, 12.306], [0.381, 8.434, 12.29], [-3.723, 7.673, 12.253], [-7.854, 6.897, 12.231], [-11.985, 6.111, 12.259], [-16.089, 5.337, 12.304], [-2.436, 11.54, 12.251], [-6.561, 10.765, 12.226], [-10.688, 9.977, 12.251], [-14.789, 9.197, 12.29], [0.0, 0.0, 9.773], [1.284, 3.852, 9.773], [-2.824, 3.081, 9.773], [-6.933, 2.311, 9.773], [-11.041, 1.541, 9.773], [-15.149, 0.77, 9.773], [2.568, 7.703, 9.773], [-1.541, 6.933, 9.773], [-5.649, 6.162, 9.773], [-9.757, 5.392, 9.773], [-13.865, 4.622, 9.773], [-0.257, 10.784, 9.773], [-4.365, 10.014, 9.773], [-8.473, 9.244, 9.773], [-12.582, 8.473, 9.773], [-0.514, 2.311, 8.473], [0.77, 6.162, 8.473], [-3.338, 5.392, 8.473], [-7.446, 4.622, 8.473], [-11.554, 3.852, 8.473], [-15.663, 3.081, 8.473], [2.054, 10.014, 8.473], [-2.054, 9.244, 8.473], [-6.162, 8.473, 8.473], [-10.271, 7.703, 8.473], [-14.379, 6.933, 8.473], [-4.622, 1.541, 8.473], [-8.73, 0.77, 8.473], [-8.987, 11.554, 8.473], [-13.095, 10.784, 8.473], [-2.311, 0.77, 7.138], [-1.027, 4.622, 7.138], [-5.135, 3.852, 7.138], [-9.244, 3.081, 7.138], [-13.352, 2.311, 7.138], [-17.46, 1.541, 7.138], [0.257, 8.473, 7.138], [-3.852, 7.703, 7.138], [-7.96, 6.933, 7.138], [-12.068, 6.162, 7.138], [-16.176, 5.392, 7.138], [-2.568, 11.554, 7.138], [-6.676, 10.784, 7.138], [-10.784, 10.014, 7.138], [-14.892, 9.244, 7.138]]}}], "notes_on_the_results": {"notes": ["in the first cell, the contact's top layer has distorted, by up to 0.07 Å, as in a charge density wave that fits this cell or by the sheet's pull, while the slab's bottom was held flat, so the barriers and the step in the vacuum level include any change that this makes in the contact", "in the second cell, the contact's top layer has distorted, by up to 0.07 Å, as in a charge density wave that fits this cell or by the sheet's pull, while the slab's bottom was held flat, so the barriers and the step in the vacuum level include any change that this makes in the contact", "in the slab's own method the sheet's conduction edge lies at −0.04 eV from the Fermi level, so with 0.1 eV of smearing electrons enter that band and hold the Fermi level there; the electron barrier uses HSE06's edge with its spin–orbit shift, which lies at −0.21 eV from that one", "a negative electron barrier means that there is none, and its size is overstated, by up to 0.21 eV, since in the slab's own method, which has no spin–orbit coupling, that band begins to fill so much later"]}, "run_times": ["starting structure from the learned potential PET-MAD, 2 runs (174 to 180 atoms): 49 to 58 s each on 16 vCPUs (AMD EPYC, Intel Xeon).", "r²SCAN+rVV10 relaxation in our DFT code, 2 runs (174 to 180 atoms): 1,668 to 2,925 s each on 60 vCPUs (AMD EPYC).", "r²SCAN+rVV10 single point in our DFT code, 2 runs (174 to 180 atoms): 307 to 429 s each on 60 vCPUs (AMD EPYC).", "r²SCAN+rVV10 single points on the whole and its two parts in our DFT code (174 atoms): 411 s on 60 vCPUs (AMD EPYC).", "r²SCAN+rVV10 single points on the whole and its two parts in our DFT code (180 atoms): 386 s on 60 vCPUs (AMD EPYC).", "HSE06 run on the free sheet of BiOCl for its spin–orbit shifts, without the coupling, started from r²SCAN, in our DFT code (6 atoms): 737 s on 16 vCPUs (Intel Xeon).", "HSE06 run on the free sheet of BiOCl for its spin–orbit shifts, with the coupling, started from r²SCAN, in our DFT code (6 atoms): 1,462 s on 16 vCPUs (Intel Xeon)."]}